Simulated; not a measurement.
{"formula": "BaSrYWO6", "space_group": "P-1", "property": "relaxed structure and formation energy", "method": {"name": "r²SCAN+U (U = 3 eV on W)", "program": "dft", "known_error": "On oxides and halides with a U in our tests, it missed measured formation enthalpies by 0.03 eV per atom and volumes by 1% on average. Its competing phases and elements may have used any of our builds. Put on one zero, their energies agreed within 0.13 meV per atom in nine of ten, but about one magnetic run in fifty ended in another state."}, "notes": ["The values with spin–orbit coupling rest on a further run, with no atom moved and the spins started along c. All the others leave it out.", "The hull is built from a list of measured and predicted phases of these elements, in the same method. Most of those were relaxed by a learned potential and then loosely by DFT, which in a few left the potential's cell as it was.", "The energies of the metals with a U, and of O₂, F₂ and Cl₂, each have a shift that is fitted to measured formation enthalpies.", "A label such as Y1 counts that element's sites, in the structure's order.", "Its gap is called direct or indirect in the zone of the magnetic cell, which is twice as large as the crystal's primitive cell and folds its bands.", "The formation energy isn't corrected for spin–orbit coupling.", "The gap in r²SCAN+U may be too narrow, but a U on Mo or W can also open a gap in a crystal that is really a metal.", "The magnetic orders were compared without spin–orbit coupling, which is strong on W, and can change which is lowest.", "r²SCAN+U can choose the wrong magnetic order, or give one to a crystal that really has none.", "A U can give moments to a compound with one d electron that really has none, as it does the metal SrVO₃, and VO₂, whose ions really pair."], "caution": "Some of these results are doubtful; see the notes after them.", "values": {"formation_energy_eV_per_atom": -3.14, "energy_above_hull_meV_per_atom": 28, "band_gap_eV": 1.33, "gap_is_direct": false, "least_direct_gap_eV": 1.37, "density_g_per_cm3": 6.8, "volume_Å3_per_atom": 14.5, "magnetic_order": "antiferromagnetic", "kind_of_order_is_decided_in_this_method": true, "net_moment_μB_per_formula_unit": 0.0, "band_gap_with_spin_orbit_eV": 1.3, "dimensions_of_bonding": 3, "is_polar": false, "nearest_neighbours_Å": {"W–O": 1.92, "Y–O": 2.19, "Sr–O": 2.58, "Ba–O": 2.75}, "neighbours": {"Ba": "10 O at 2.75 to 3.14 Å [2 more O at 3.37 to 3.45 Å]", "Sr": "12 O at 2.58 to 3.29 Å [distorted SrO₁₂ cuboctahedron]", "Y1 and Y2": "6 O at 2.19 to 2.29 Å [YO₆ octahedron]", "W1 and W2": "6 O at 1.92 to 2.02 Å [WO₆ octahedron]", "O1": "1 W at 2.02 Å, 1 Y at 2.23 Å, 2 Sr at 2.61 and 3.28 Å and 2 Ba at 2.77 and 3.14 Å", "O2 and O3": "1 W at 1.92 to 2.00 Å, 1 Y at 2.19 to 2.27 Å, 2 Ba at 2.75 to 2.86 Å and 2 Sr at 2.99 to 3.24 Å", "O4 and O5": "1 W at 1.94 to 2.02 Å, 1 Y at 2.22 to 2.29 Å, 2 Sr (1 at 2.60 to 2.65 and 1 at 2.91 to 2.98 Å) and 1 Ba at 2.90 to 2.94 Å", "O6": "1 W at 2.02 Å, 1 Y at 2.23 Å, 2 Sr at 2.58 and 3.29 Å and 2 Ba at 2.91 and 3.01 Å"}, "shortest_distances_of_other_pairs_Å": {"Sr–Y": 3.51, "Sr–W": 3.53, "Ba–Y": 3.55, "Ba–W": 3.57}, "lowest_mixture_of_other_formulas": [{"formula": "Ba6Y2W3O18", "space_group": "R-3m", "share_of_atoms": 0.483, "formation_energy_eV_per_atom": -3.128, "structure_is_by_analogy": true}, {"formula": "Sr3WO6", "space_group": "Cc", "share_of_atoms": 0.333, "formation_energy_eV_per_atom": -2.989, "structure_is_from": "the Materials Project"}, {"formula": "Y2O3", "space_group": "Ia-3", "share_of_atoms": 0.167, "formation_energy_eV_per_atom": -3.96, "structure_is_from": "the Materials Project"}, {"formula": "W", "share_of_atoms": 0.017}], "energy_above_that_mixture_meV_per_atom": 28}, "structure": {"cell": {"a": 5.879, "b": 5.874, "c": 8.397, "alpha": 90.49, "beta": 90.01, "gamma": 90.19}, "sites": [["Ba", "2i", 0.0113, 0.4962, 0.2524], ["Sr", "2i", 0.4807, 1.005, 0.7522], ["Y", "1a", 0, 0, 0], ["Y", "1h", 0.5, 0.5, 0.5], ["W", "1b", 0, 0, 0.5], ["W", "1e", 0.5, 0.5, 0], ["O", "2i", 0.0382, 0.0356, 0.7375], ["O", "2i", 0.2131, 0.7366, 0.512], ["O", "2i", 0.2421, 0.7002, 0.9894], ["O", "2i", 0.2591, 0.1975, 0.4641], ["O", "2i", 0.2985, 0.2266, 0.0363], ["O", "2i", 0.5201, 0.5554, 0.2374]], "relaxed_in": "r²SCAN+U (U = 3 eV on W)", "before_relaxation": {"source": "a calculated one from the Materials Project", "space_group": "P-1", "cell": {"a": 5.965, "b": 5.991, "c": 8.415, "alpha": 89.42, "beta": 89.89, "gamma": 89.66}, "sites": [["Ba", "2i", 0.0197, 0.4947, 0.2486], ["Sr", "2i", 0.4784, 0.9968, 0.7484], ["Y", "1a", 0, 0, 0], ["Y", "1h", 0.5, 0.5, 0.5], ["W", "1b", 0, 0, 0.5], ["W", "1e", 0.5, 0.5, 0], ["O", "2i", 0.0084, 0.0546, 0.7345], ["O", "2i", 0.2104, 0.7412, 0.5247], ["O", "2i", 0.2383, 0.7139, 0.9669], ["O", "2i", 0.2717, 0.2052, 0.4681], ["O", "2i", 0.2975, 0.233, 0.0289], ["O", "2i", 0.4999, 0.5644, 0.2339]]}}, "notes_on_the_results": {"notes": ["DFT reaches this structure both by itself and after a learned potential has taken the relaxation's first steps. No distortion of lower symmetry was looked for, except any that an order of spins or orbitals brings, so the crystal may be unstable against one.", "Through its 10 O, Ba shares faces with 3 Sr, 2 Y and 2 W, edges with 2 Ba, 1 Sr, 2 Y and 2 W, and corners with 4 Ba and 6 Sr. Through its 12 O, Sr shares faces with 3 Ba, 2 Sr, 4 Y and 4 W, an edge with 1 Ba, and corners with 6 Ba and 4 Sr. Through its 6 O, each Y shares faces with 2 Ba and 4 Sr, edges with 2 Ba, and corners with 6 W. Through its 6 O, each W shares faces with 2 Ba and 4 Sr, edges with 2 Ba, and corners with 6 Y.", "The formation energy is relative to bcc Ba, fcc Sr (ferromagnetic in r²SCAN, unlike the real metal; the moments lower that metal by about 8 meV per Sr atom), hcp Y (ferromagnetic in r²SCAN, unlike the real metal; the moments lower that metal by about 40 meV per Y atom), W's fitted energy and O₂'s fitted energy.", "Another structure of this formula, one from the Materials Project in space group Cm, lies 1 meV per atom below the crystal, which counts as a tie, and has nearly the same volume.", "The lowest calculated mixture of competing phases rests on the fitted energy of W, with which that metal's compounds are usually off by 0.1 eV for each of its atoms, and seldom by over 0.3. Alloys and other metal-rich compounds of W are left out in r²SCAN+U, and one of them might lower the mixture.", "Occupations of the d shells' natural orbitals, out of 1 for each spin, with U = 3 eV on W: W2, majority 0.96, 0.38, 0.36, 0.30, 0.29 and minority 0.37, 0.35, 0.27, 0.26, 0.22; W1, majority 0.96, 0.38, 0.36, 0.30, 0.29 and minority 0.37, 0.36, 0.27, 0.26, 0.22.", "The electrons with a U may settle in several states, and this is the lowest that a search found in this cell."]}, "run_times": {"relaxation_and_ground_state": ["The learned potential PET-MAD, first guess at the structure, which DFT may not use (20 atoms): 14 s on 4 vCPUs (Intel Xeon).", "r²SCAN+U single point, 7 runs: from 21 s (20 atoms, 36 k-points, light settings) to 58 s (20 atoms, 36 k-points, spin-polarised) on 4 vCPUs, summing to 4.0 min.", "r²SCAN+U single point, 14 runs (spin-polarised): from 11 s (20 atoms, 32 k-points, light settings) to 90 s (40 atoms, 80 k-points) on 16 vCPUs (AMD EPYC), summing to 7.5 min.", "r²SCAN+U search for the lowest filling of the orbitals, 3 runs (8 k-points, spin-polarised, light settings): from 1.8 min (40 atoms) to 7.5 min (20 atoms) on 4 vCPUs, summing to 15 min.", "r²SCAN+U relaxation, 2 runs (20 atoms, spin-polarised): 1.8 min (24 k-points, 14 steps) and 10 min (64 k-points, 27 steps) on 4 vCPUs (Intel Xeon 6975P-C).", "r²SCAN+U relaxation, 2 runs (20 atoms, spin-polarised, 2 steps): 5 s (150 k-points) and 5 s (160 k-points) on one H100 GPU.", "r²SCAN+U single point with band energies, 4 runs (40 atoms, spin-polarised): from 29 s (12 k-points, bands at 15 k-points) to 2.6 min (80 k-points, bands at 81 k-points) on 16 vCPUs, summing to 4.8 min.", "r²SCAN+U+SOC single point with band energies (40 atoms, 12 k-points, bands at 15 k-points): 9.4 min on 16 vCPUs (AMD EPYC).", "Together these used 7.9 vCPU-hours and 10 s of an H100."]}}